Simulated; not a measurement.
{"formula": "KFeCrF6", "space_group": "C2/c", "property": "magnetic ordering temperature, exchange couplings and magnons", "method": {"name": "r²SCAN+U (U = 2.5 eV on Fe and 1 eV on Cr) fit to collinear orders' energies, with a classical Monte Carlo", "program": "The DFT code and UppASD 6.0.2", "known_error": "On oxides and fluorides with a U it was mostly too low, and came within a quarter of the measured ordering temperature for 7 of 9 in our first test but only 1 of 11 in a second, where it gave 0.1 to 2 times the measured one, and it was far too high for a ferromagnetic iodide."}, "notes": ["These values belong to the calculated collinear order, which may well not be the real one, and another order would have others.", "The couplings are from the energies of collinear orders, with the relaxed crystal held. 13 runs were made, in cells of up to 36 atoms. The k-meshes have 20 to 30 points.", "The Curie–Weiss temperature is much rougher than an ordering temperature, and can have the wrong sign where couplings compete.", "A coupling's neighbours are the number of such pairs that an atom of its first site has, on average.", "With a U the couplings and magnons may still be too strong. Classical spins order too low, which can hide that in the temperature.", "The remaining notes are on the crystal's structure and ground state.", "The crystal's structure is within 0.1 Å of space group P-31c.", "In our tests on five chlorides and bromides, the gap in r²SCAN with a U was up to 1.5 eV too narrow. We have tested no fluoride, whose gap may be several eV too narrow.", "r²SCAN+U can choose the wrong magnetic order, or give one to a crystal that really has none.", "With a U, an order of the d orbitals can distort a crystal far more than it really does."], "caution": "Some of these results are doubtful; see the notes after them.", "structure": {"cell": {"a": 5.338, "b": 9.322, "c": 11.264, "beta": 90.03}, "sites": [["K", "4a", 0, 0, 0], ["Fe", "4e", 0, 0.3339, 0.25], ["Cr", "4e", 0, 0.6665, 0.25], ["F", "8f", 0.1267, 0.4896, 0.6558], ["F", "8f", 0.1638, 0.1931, 0.654], ["F", "8f", 0.1978, 0.1784, 0.1577]], "relaxed_in": "r²SCAN+U (U = 2.5 eV on Fe and 1 eV on Cr)", "starting_structure": "a calculated one from the Alexandria database"}, "values": {"curie_temperature_K": 7.9, "mean_field_temperature_K": 27, "curie_weiss_temperature_K": 26, "model_keeps_the_order": true, "magnon_bandwidth_meV": 8.2, "mean_spins_with_what_they_induce_μB": {"Fe": 4.0, "Cr": 3.0}, "chief_couplings": [{"pair": "Fe–Cr", "distance_Å": 3.09, "neighbours": 1, "J_meV": 4.15}, {"pair": "Fe–Cr", "distance_Å": 3.09, "neighbours": 2, "J_meV": 1.43}, {"pair": "Fe–Fe", "distance_Å": 5.34, "neighbours": 2, "J_meV": 0.03}, {"pair": "Fe–Fe", "distance_Å": 5.37, "neighbours": 4, "J_meV": 0.02}, {"pair": "Cr–Cr", "distance_Å": 5.34, "neighbours": 2, "J_meV": -0.06}]}, "ground_state": {"method": "r²SCAN+U", "program": "dft", "energy_above_hull_meV_per_atom": 13, "magnetic_order": "ferromagnetic", "kind_of_order_is_decided_in_this_method": false}, "notes_on_the_results": {"notes": ["They are fitted to E = −Σ J e·e over pairs of unit vectors, so a positive J favours parallel spins. There are 7 couplings, out to 5.6 Å, which take in those of longer bonds. Of the couplings, 2 are too small to tell from none, and taken as none. The fit misses the energies by 0.00 meV per spin, where those energies span 7.0 meV per spin.", "All of one atom's couplings add up to: Fe +7.13, Cr +6.89 meV.", "In the model this order is stable against every small turn, so no spiral, canting or other order lies lower.", "In one direction its order has next to no stiffness, since its layers or chains are hardly coupled or since couplings cancel, and a lone layer or chain of such spins never quite orders. So the Monte Carlo's figure is only an estimate: the temperature at which the order spreads across the finite sample that was simulated, or across one of its layers. Whether and where the real crystal orders would depend on its anisotropy and on quantum fluctuations, which are left out.", "The magnons are from linear spin-wave theory without anisotropy, and some spins twist almost freely, at least in one direction, so no stiffness is given for the long waves.", "With the same couplings, quantum spins that all had one S would have mean-field and Curie–Weiss temperatures (S + 1)/S times as large as these classical ones. But the model's moments differ in size, and if the real spins do too, no such factor holds.", "The remaining notes are on the crystal's structure and ground state.", "The crystal's relaxation began in space group P-31c with 18 atoms in the primitive cell, and didn't keep that symmetry.", "The magnetic order is undecided, since the lowest states are too close to rank with confidence."]}, "run_times": {"this_property": ["r²SCAN+U single point, 4 runs (18 atoms, 30 k-points, spin-polarised): 21 to 50 s each on 4 vCPUs (Intel Xeon), summing to 2.1 min.", "r²SCAN+U single point, 9 runs (36 atoms, 20 k-points, spin-polarised): 14 to 50 s each on 16 vCPUs, summing to 3.6 min.", "UppASD, classical Heisenberg Monte Carlo temperature scan with the model's ground state and spin waves (4 spins and 14 couplings per cell, supercells of some thousands of spins): 38 s on 16 vCPUs (AMD EPYC).", "Together these used 76 vCPU-minutes."]}}